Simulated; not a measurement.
{"formula": "Cr3Sb(PO4)4", "space_group": "Pm", "property": "relaxed structure and formation energy", "method": {"name": "r²SCAN+U (U = 1 eV on Cr)", "program": "dft", "known_error": "On oxides and halides with a U in our tests, it missed measured formation enthalpies by 0.03 eV per atom and volumes by 1% on average. Its competing phases and elements may have used any of our builds. Put on one zero, their energies agreed within 0.13 meV per atom in nine of ten, but about one magnetic run in fifty ended in another state."}, "notes": ["A learned potential took the relaxation's first steps, and DFT finished it. No distortion of lower symmetry was looked for, except any that an order of spins or orbitals brings, so the crystal may be unstable against one.", "The values with spin–orbit coupling rest on a further run, with no atom moved and the spins started along c. All the others leave it out.", "The hull is built from a list of measured and predicted phases of these elements, in the same method. Most of those were relaxed by a learned potential and then loosely by DFT, which in a few left the potential's cell as it was.", "The energies of the metals with a U, and of O₂, F₂ and Cl₂, each have a shift that is fitted to measured formation enthalpies.", "A label such as Cr1 counts that element's sites, in the structure's order.", "The formation energy is relative to Cr's fitted energy, rhombohedral Sb, black P (measured enthalpies usually start from red P or else from white P, which lies higher) and O₂'s fitted energy.", "In our tests on oxides, the gap in r²SCAN with a U missed measured ones by 0.5 eV on average, and was about as often too wide as too narrow.", "r²SCAN+U can choose the wrong magnetic order, or give one to a crystal that really has none."], "caution": "Some of these results are doubtful; see the notes after them.", "structure": {"cell": {"a": 4.802, "b": 5.753, "c": 9.992, "beta": 90.65}, "sites": [["Cr", "1a", 0, 0, 0], ["Cr", "1a", 0.3673, 0, 0.4823], ["Cr", "1b", 0.508, 0.5, 0.0367], ["Sb", "1b", 0.8766, 0.5, 0.5391], ["P", "1a", 0.5616, 0, 0.1764], ["P", "1a", 0.7846, 0, 0.6743], ["P", "1b", 0.0702, 0.5, 0.8678], ["P", "1b", 0.3295, 0.5, 0.3355], ["O", "1a", 0.0783, 0, 0.6204], ["O", "1a", 0.2498, 0, 0.1517], ["O", "1a", 0.6214, 0, 0.326], ["O", "1a", 0.7806, 0, 0.8248], ["O", "1b", 0.1538, 0.5, 0.7245], ["O", "1b", 0.2647, 0.5, 0.1878], ["O", "1b", 0.6419, 0.5, 0.3604], ["O", "1b", 0.7575, 0.5, 0.8859], ["O", "2c", 0.2153, 0.2901, 0.9437], ["O", "2c", 0.1904, 0.2873, 0.4061], ["O", "2c", 0.609, 0.2021, 0.6062], ["O", "2c", 0.7133, 0.2059, 0.101]], "relaxed_in": "r²SCAN+U (U = 1 eV on Cr)", "before_relaxation": {"source": "a calculated one from the Materials Project", "space_group": "Pm", "cell": {"a": 4.899, "b": 5.883, "c": 10.22, "beta": 91.03}, "sites": [["Cr", "1a", 0, 0, 0], ["Cr", "1a", 0.4019, 0, 0.4825], ["Cr", "1b", 0.506, 0.5, 0.0402], ["Sb", "1b", 0.9128, 0.5, 0.5395], ["P", "1a", 0.561, 0, 0.1736], ["P", "1a", 0.8267, 0, 0.6715], ["P", "1b", 0.0603, 0.5, 0.8738], ["P", "1b", 0.362, 0.5, 0.3411], ["O", "1a", 0.1206, 0, 0.6241], ["O", "1a", 0.2517, 0, 0.1517], ["O", "1a", 0.6312, 0, 0.3201], ["O", "1a", 0.8071, 0, 0.8195], ["O", "1b", 0.1411, 0.5, 0.732], ["O", "1b", 0.2839, 0.5, 0.1966], ["O", "1b", 0.6715, 0.5, 0.3623], ["O", "1b", 0.7516, 0.5, 0.8904], ["O", "2c", 0.207, 0.294, 0.9486], ["O", "2c", 0.226, 0.2909, 0.4127], ["O", "2c", 0.6551, 0.1999, 0.6025], ["O", "2c", 0.709, 0.2028, 0.0984]]}}, "values": {"formation_energy_eV_per_atom": -2.292, "energy_above_hull_meV_per_atom": 91, "band_gap_eV": 1.51, "gap_is_direct": false, "least_direct_gap_eV": 1.6, "density_g_per_cm3": 3.96, "volume_Å3_per_atom": 11.5, "magnetic_order": "ferromagnetic", "kind_of_order_is_decided_in_this_method": false, "net_moment_μB_per_formula_unit": 9.0, "formation_energy_with_spin_orbit_eV_per_atom": -2.29, "band_gap_with_spin_orbit_eV": 1.5, "dimensions_of_bonding": 3, "is_polar": true, "nearest_neighbours_Å": {"P–O": 1.49, "Cr–O": 1.92, "Sb–O": 2.1}, "neighbours": {"Cr1, Cr2 and Cr3": "6 O at 1.92 to 2.09 Å [CrO₆ octahedron, angles 69 to 111°]", "Sb": "6 O at 2.10 to 2.36 Å [SbO₆ octahedron, uneven bonds, angles 62 to 99°]", "P1, P2, P3 and P4": "4 O at 1.49 to 1.59 Å", "O1, O2, O3, O4, O6 and O8": "1 P at 1.50 to 1.52 Å and 1 Cr at 1.92 to 2.03 Å (P–O–Cr 131 to 156°)", "O5 and O7": "1 P at 1.49 to 1.52 Å and 1 Sb at 2.10 to 2.27 Å (P–O–Sb 128 to 131°)", "O9 and O12": "1 P at 1.58 to 1.59 Å and 2 Cr at 2.05 to 2.09 Å", "O10 and O11": "1 P at 1.57 to 1.58 Å, 1 Cr at 2.00 to 2.05 Å and 1 Sb at 2.25 to 2.36 Å"}, "shortest_distances_of_other_pairs_Å": {"Cr–Cr": 3.74, "Cr–Sb": 3.77}, "lowest_mixture_of_other_formulas": [{"formula": "CrPO4", "space_group": "Imma", "share_of_atoms": 0.75, "formation_energy_eV_per_atom": -2.47, "structure_is_from": "the Materials Project"}, {"formula": "SbPO4", "space_group": "P2_1/m", "share_of_atoms": 0.25, "formation_energy_eV_per_atom": -2.124, "structure_is_from": "the Materials Project"}], "energy_above_that_mixture_meV_per_atom": 91}, "notes_on_the_results": {"notes": ["Another state ties with parallel spins, which are shown by convention.", "The lowest orders that were compared lie within 1 meV per magnetic atom of each other, so in this method the crystal would order only below about 10 K, if at all, unless other pairs of spins couple more strongly.", "Through their 6 O, Cr1 and Cr3 each share an edge with 1 P, and corners with 4 Cr (Cr–O–Cr 129 to 134°) and 4 P. Through its 6 O, Cr2 shares an edge with 1 P, and corners with 4 Sb and 4 P. Through its 6 O, Sb shares an edge with 1 P, and corners with 4 Cr and 4 P. Through its 4 O, each P shares edges with 0 to 1 Cr and 0 to 1 Sb, and corners with 2 to 4 Cr and 0 to 2 Sb.", "No other structure of this formula was found to lie lower.", "The magnetic order is undecided, since the lowest states are too close to rank with confidence.", "The gap depends on the order: in r²SCAN+U and on the same k-points, another state, with opposed spins and no net moment, has a gap that is 0.12 eV wider.", "Occupations of the d shells' natural orbitals, out of 1 for each spin, with U = 1 eV on Cr: Cr1, majority 0.98 × 3, 0.28 × 2 and minority 0.21, 0.20, 0.08 × 2, 0.07; Cr2, majority 0.98 × 3, 0.28, 0.27 and minority 0.21 × 2, 0.09, 0.08 × 2; Cr3, majority 0.98 × 3, 0.29, 0.27 and minority 0.23, 0.20, 0.09, 0.08, 0.07.", "The band gap is indirect, from the zone-boundary point k = (0.5, 0.5, −0.5) to a point near k = (0, 0.14, 0). Both edges of the gap belong to the majority spin. The least direct gap within one spin lies at the zone-boundary point k = (0.5, 0.5, 0). Here k is in the reciprocal axes of the conventional cell."]}, "run_times": {"relaxation_and_ground_state": ["The learned potential PET-OMat, first guess at the structure, which DFT may not use (24 atoms): 12 s on 4 vCPUs (AMD EPYC).", "r²SCAN+U single point, 9 runs (24 atoms): from 26 s (36 k-points, light settings) to 37 s (36 k-points, spin-polarised) on 4 vCPUs (AMD EPYC), summing to 4.4 min.", "r²SCAN+U single point, 24 runs (spin-polarised): from 10 s (24 atoms, 40 k-points, light settings) to 50 s (48 atoms, 72 k-points) on 16 vCPUs (AMD EPYC), summing to 6.9 min.", "r²SCAN+U relaxation (24 atoms, 36 k-points, spin-polarised, 8 steps): 27 s on 16 vCPUs (AMD EPYC).", "r²SCAN+U single point with band energies, 4 runs (24 atoms, spin-polarised): from 13 s (24 k-points, bands at 18 k-points) to 62 s (144 k-points, bands at 96 k-points) on 16 vCPUs (AMD EPYC), summing to 2.5 min.", "r²SCAN+U+SOC single point with band energies (24 atoms, 24 k-points, bands at 18 k-points): 28 s on 16 vCPUs (AMD EPYC).", "Together these used 3.0 vCPU-hours."]}}